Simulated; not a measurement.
{"material": "amorphous La₄₄Hf₂₈Sr₂₈ oxide", "nominal_atomic_percent": {"Hf": 11.2, "La": 17.6, "O": 60.0, "Sr": 11.2}, "how_its_cells_were_made": "The learned potential PET-MAD-S 1.6 cooled 6 melts of about 102 atoms (starting temperature 4400 to 4500 K) at 97 to 99 K/ps, with its pressure corrected to DFT's, to 45% of their starting temperature, and then to 300 K in a few ps. VASP, in r²SCAN+rVV10 without spin, then relaxed each glass's atoms and volume at 0 K. Springs kept the hot anions from pairing. So fast a quench leaves more disorder than a real glass has, and the composition may really crystallise or unmix.", "cells": 6, "density": {"method": "The volume that VASP's r²SCAN+rVV10 gave after the learned potential's quench.", "known_error": "It was 4% from the measured density (root mean square) in 45 oxide glasses and dense films.", "g_per_cm3": 6.54}, "thermal_conductivity": {"method": "Calculated by the harmonic theory of Allen and Feldman, in r²SCAN+rVV10 without spin, by our plane-wave PAW DFT code. That relaxed each cell's atoms again at its volume, to 0.003 eV/Å, and found its force constants by perturbation theory, at 500 eV and Γ. They were interpolated to 4×4×4 wavevectors, with the long-ranged forces of the Born charges. A mode's diffusivity sums its couplings to the others by the heat flux, and we gave that sum's delta function a Gaussian's standard deviation of 0.81 to 0.85 meV, which is four spacings of the lower half of the modes. The modes have Bose–Einstein statistics, and the structure is frozen at every temperature. Anharmonicity, the long free paths of sound waves, any electrons' heat and a film's interfaces are left out.", "known_error": "It usually reads low, and it failed its check on films. For about 55 bulk oxide glasses at room temperature, it gave a median 0.8 of the measured value, and 0.65 to 1.1 for eight in ten. About a quarter of those were measured as diffusivities, which we multiplied by our own heat capacities. For 19 oxide and nitride films the median was 0.8 too, but that range was 0.5 to 1.6, and it predicted the changes between one laboratory's films no better than assuming none. In–Zn and In–Ga–Zn oxides read 0.45 to 0.75, and no oxide of Hf or Zr could be checked. Other temperatures are nearly unchecked, and the cold values can be much lower still, as Si₃N₄'s was at 100 K.", "numerical_tests": "In tests on three to fourteen oxide cells each, other k-points, a higher cutoff or HSE06 moved the value at 300 K by under 2%. Twice the atoms moved Al₂O₃'s by 2%, and SiO₂'s by −1 ± 8%. VASP's force constants, with our own sum, agreed within 3% in two cells.", "cautions": ["Some of these results are doubtful; see the notes after them."], "at_300_k_w_per_m_k": 0.702, "its_standard_error_over_the_cells": 0.01, "by_cell_at_300_k_w_per_m_k": {"1": 0.723, "2": 0.662, "3": 0.691, "4": 0.728, "5": 0.737, "6": 0.67}, "thermal_diffusivity_at_300_k_mm2_per_s": 0.33, "by_temperature_w_per_m_k": {"100 K": 0.413, "150 K": 0.535, "200 K": 0.615, "250 K": 0.667, "300 K": 0.702, "400 K": 0.743, "500 K": 0.764, "600 K": 0.777}, "notes_on_the_results": {"cautions": ["In cell 4, the Bragg reflections are near or over our limit for a glass, so there may be some crystalline order."]}}, "minimum_thermal_conductivity": {"method": "Cahill and Pohl's formula, for comparison, with the speeds of sound from Voigt's averages of VASP's r²SCAN+rVV10 elastic constants. For those a learned potential proposed how the ions follow a strain.", "known_error": "For about 75 oxides and nitrides, the value at 300 K was a median 1.0 times the measured one, and 0.7 to 1.6 for eight in ten. Such cells' Young's moduli average about a fifth under the measured ones, so the speeds are probably a tenth low.", "longitudinal_and_transverse_speeds_km_per_s": [4.29, 2.21], "at_300_k_w_per_m_k": 0.7, "at_high_temperature_w_per_m_k": 0.76}, "thermodynamics": {"method": "Our harmonic sums over the same r²SCAN+rVV10 modes of our DFT code, at constant volume.", "known_error": "They weren't checked against measurements. They leave out anharmonicity, expansion, the glass transition and the configurational entropy.", "heat_capacity_j_per_g_k": {"100 K": 0.165, "150 K": 0.23, "200 K": 0.275, "250 K": 0.305, "300 K": 0.326, "400 K": 0.35, "500 K": 0.363, "600 K": 0.371}, "vibrational_entropy_at_300_k_j_per_k_and_mole_of_atoms": 25.5, "zero_point_energy_mev_per_atom": 52.7}, "vibrations": {"method": "Our sums over the same harmonic r²SCAN+rVV10 modes and Allen–Feldman diffusivities of our DFT code, with the cells pooled. A participation ratio is 1 where all atoms share a mode's energy equally.", "known_error": "They weren't checked against measurements. In four cells of various glasses, VASP's wavenumbers agreed within about 5 cm⁻¹ (root mean square). So small a cell describes the lowest band poorly, and overstates a localised mode's participation ratio.", "columns": ["per cent of the modes", "their mean diffusivity in mm²/s", "per cent of the conductivity at 300 K", "their mean participation ratio at Γ", "per cent of the infrared intensity at Γ, by the Born charges of every cell"], "by_wavenumber_per_cm": {"0 to 50": [3.5, 0.68, 8.6, 0.22, 0.4], "50 to 100": [12.1, 0.463, 20.1, 0.28, 1.8], "100 to 150": [13.2, 0.394, 18.3, 0.31, 3.6], "150 to 200": [11.2, 0.302, 11.6, 0.36, 6.6], "200 to 250": [9.4, 0.219, 6.8, 0.36, 11.2], "250 to 300": [9.1, 0.256, 7.4, 0.33, 24.5], "300 to 350": [8.7, 0.286, 7.4, 0.32, 17.8], "350 to 400": [7.3, 0.28, 5.8, 0.29, 9.8], "400 to 450": [6.1, 0.256, 4.1, 0.26, 6.3], "450 to 500": [5.4, 0.278, 3.6, 0.25, 6.1], "500 to 550": [4.9, 0.276, 3.0, 0.24, 4.8], "550 to 600": [3.4, 0.283, 2.0, 0.21, 4.0], "600 to 650": [2.0, 0.27, 1.0, 0.16, 1.7], "650 to 700": [2.2, 0.071, 0.3, 0.1, 0.7], "700 to 750": [1.1, 0.023, 0.0, 0.06, 0.6], "750 to 800": [0.3, 0.011, 0.0, 0.04, 0.2]}}, "dielectric_response": {"method": "Perturbation theory in r²SCAN+rVV10 by our DFT code, on a shifted 2×2×2 mesh, with the ions' part from the harmonic modes at Γ. One soft mode can dominate that part in a cell, so these are medians over every cell.", "known_error": "These weren't themselves checked against measurements. In 356 oxide cells both constants were a median 2% above those of a method in VASP, whose static constant erred by about 25% against measured oxides. That one was 1.6 to 1.8 times too high for five of nine films with much La or Zr, and only 0.4 to 0.6 of the four highest measured constants, those of Nb₂O₅, SrTa₂O₆, LaLuO₃ and a bismuth borate.", "electronic_dielectric_constant": 3.98, "static_dielectric_constant": 21.3, "mean_born_charges_e": {"Hf": 4.53, "La": 4.03, "O": -2.5, "Sr": 2.51}}, "run_times": ["r²SCAN+rVV10 relaxation, perturbation theory with a field and Allen–Feldman sums in our DFT code, 6 runs (100 to 105 atoms): 867 to 1,131 s each on 16 vCPUs (AMD EPYC)."]}